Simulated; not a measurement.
{"formula": "Nd3AgSiSe7", "space_group": "P6_3", "property": "lattice thermal conductivity", "of": {"temperature_K": 600}, "method": {"name": "the phonons' Boltzmann equation with three-phonon, four-phonon and isotope scattering, and wave-like tunnelling between branches, on forces from r²SCAN+rVV10", "program": "Our DFT code, phono3py 4.13 and FourPhonon 1.3, with our own scripts for the force constants", "known_error": "In our test of r²SCAN near 300 K on 44 crystals that are bonded in three dimensions, it lay typically 13% above single crystals' measured values and 50% above polycrystals', and one in ten was off by a factor of 2."}, "notes": ["The crystal is taken as perfectly ordered, and any mixing of its elements on one kind of site, as in a solid solution, would usually lower the conductivity, and greatly if their masses differ widely.", "The conductivity is a mean over directions, for the perfect lattice as it is at 0 K, whether or not that survives to this temperature.", "The force constants were fitted to the forces in 58 randomly displaced supercells, with Born charges found by perturbation theory in our DFT code with r²SCAN.", "The strongest bonds set the cubic forces' share, which says little of a loosely held atom.", "The carriers' medians are weighted by the heat that each mode carries, and that of the free path needn't be the product of the other two. These medians follow whichever modes still carry the heat, so more scattering can raise them.", "Branches are counted from the lowest at each wavevector.", "The phonons' mesh has 275 wavevectors, and a listed mode's share of the heat is that of all its equivalent wavevectors together. The modes nearest Γ also stand for the longer waves that the mesh misses, so their shares, and those of the lowest frequencies, depend on the mesh.", "Tunnelling between branches is in the conductivity, and is left out of the shares of the heat and of the medians.", "The 4f levels of Nd, which scatter phonons and hold heat in a real crystal, are left out.", "An element's sites are numbered in the order in which the structure lists them.", "Wavevectors q are in the reciprocal axes of the conventional cell.", "Our tests of these vibrations against measurement had no crystal with a partly filled 4f shell in the core.", "The remaining notes are on the crystal's structure and ground state.", "Nd is calculated as trivalent, with its 4f electrons held in the core, so their moment and levels are left out. Its PAW file is pslibrary's, regenerated with an added f projector that was set by agreement with VASP.", "r²SCAN+rVV10 puts Cu's and Ag's filled d levels too high, so such a compound's gap is typically 0.6 to 1.1 eV too narrow, and can close."], "structure": {"cell": {"a": 10.673, "c": 6.009}, "sites": [["Ag", "2a", 0, 0, 0], ["Nd", "6c", 0.127, 0.358, 0.0452], ["Si", "2b", "1/3", "2/3", 0.6351], ["Se", "2b", "1/3", "2/3", 0.2614], ["Se", "6c", 0.0956, 0.2703, 0.5295], ["Se", "6c", 0.1081, 0.5855, 0.7837]], "relaxed_in": "r²SCAN+rVV10", "starting_structure": "a calculated one from the Materials Project"}, "values": {"conductivity_W_per_m_K": 0.91, "conductivity_by_axis_W_per_m_K": {"a": 0.77, "b": 0.77, "c": 1.2}, "isotopically_pure_conductivity_W_per_m_K": 0.92, "conductivity_in_100_nm_grains_W_per_m_K": 0.8, "conductivity_by_axis_within_one_100_nm_grain_W_per_m_K": {"a": 0.66, "b": 0.66, "c": 1.1}, "frequency_below_which_heat_is_carried_in_100_nm_grains_cm-1": {"50%": 42, "90%": 89}, "percent_of_heat_by_the_lowest_three_branches_in_100_nm_grains": 63, "lattice_thermal_diffusivity_mm2_per_s": 0.55, "isochoric_heat_capacity_MJ_per_m3_K": 1.65, "heat_carriers": {"median_free_path_nm": 11, "median_speed_km_per_s": 2.0, "median_lifetime_ps": 5.8, "percent_of_heat_capacity_that_carries_half_the_heat": 1.0}, "frequency_below_which_heat_is_carried_cm-1": {"50%": 36, "90%": 81}, "percent_of_heat_by_frequency_cm-1": {"0 to 20": 18, "20 to 40": 36, "40 to 60": 28, "60 to 80": 7, "80 to 100": 4, "100 to 120": 2, "over 120": 4}, "percent_of_heat_by_branch": {"1": 24, "2": 27, "3": 17, "4": 5, "5": 5, "6": 5, "7 to 72": 17}, "modes_that_carry_the_most_heat": [{"branch": 3, "at": "q = (1/5, 0, 0)", "equivalent_wavevectors": 6, "frequency_cm-1": 29, "speed_km_per_s": 3.5, "lifetime_ps": 10, "percent_of_heat": 5.5}, {"branch": 1, "at": "q = (1/5, 0, 0)", "equivalent_wavevectors": 6, "frequency_cm-1": 16, "speed_km_per_s": 2.1, "lifetime_ps": 26, "percent_of_heat": 5.3}, {"branch": 2, "at": "q = (1/5, 0, 1/11)", "equivalent_wavevectors": 12, "frequency_cm-1": 20, "speed_km_per_s": 2.2, "lifetime_ps": 14, "percent_of_heat": 4.8}, {"branch": 2, "at": "q = (1/5, 0, 0)", "equivalent_wavevectors": 6, "frequency_cm-1": 17, "speed_km_per_s": 2.2, "lifetime_ps": 21, "percent_of_heat": 4.5}, {"branch": 1, "at": "q = (1/5, 0, 1/11)", "equivalent_wavevectors": 12, "frequency_cm-1": 19, "speed_km_per_s": 2.1, "lifetime_ps": 12, "percent_of_heat": 3.9}, {"branch": 3, "at": "q = (1/5, 0, 1/11)", "equivalent_wavevectors": 12, "frequency_cm-1": 34, "speed_km_per_s": 2.3, "lifetime_ps": 8.1, "percent_of_heat": 3.1}, {"branch": 2, "at": "q = (0, 0, 1/11)", "equivalent_wavevectors": 2, "frequency_cm-1": 12, "speed_km_per_s": 2.2, "lifetime_ps": 49, "percent_of_heat": 2.4}, {"branch": 1, "at": "q = (0, 0, 1/11)", "equivalent_wavevectors": 2, "frequency_cm-1": 11, "speed_km_per_s": 2.3, "lifetime_ps": 44, "percent_of_heat": 2.3}], "heat_capacity_weighted_anharmonic_linewidth_percent_of_frequency": 3.5, "that_linewidth_without_four_phonon_scattering_percent": 2.2, "cubic_forces_at_classical_thermal_displacements_percent_of_harmonic": 24, "four_phonon_percent_of_heat_carrying_phonons_scattering": 12, "tunnelling_percent_of_conductivity": 25}, "ground_state": {"method": "r²SCAN+rVV10", "program": "our DFT code", "energy_above_hull_meV_per_atom": 0, "magnetic_order_without_4f_moments": "none"}, "notes_on_the_results": {"notes": ["The conductivity would be 12% higher without four-phonon scattering, and unchanged in the relaxation-time approximation.", "Our own correction for the longest sound waves, which phono3py's mesh samples poorly, gives 10% of the conductivity.", "The grains' walls are taken to scatter every phonon. The conductivity in grains includes 0.23 W/(m K) of tunnelling, which was calculated again with the walls' scattering added to the modes' widths. The values by axis within one grain include tunnelling.", "Tunnelling isn't calculated again for the mean values without four-phonon scattering and with one isotope of each element, but is held at 0.23 W/(m K).", "By the fitted force constants, the lowest optical mode at Γ is 34 cm⁻¹, moving the atoms mostly along c, with 84% of its kinetic energy on Ag; and the lowest mode of the waves that double the cell, at M, is 29 cm⁻¹, moving the atoms mostly along c, with 82% of its kinetic energy on Ag and 12% on Se (11% on Se2). Under 40 cm⁻¹ the fit can be off by tens of cm⁻¹, and can hide a weak instability. A mode can be low because its atoms are heavy, so these shares needn't show which atom is held most loosely.", "A separate calculation of its harmonic spectrum, by frozen waves, found no imaginary mode at its own wavevectors."]}, "run_times": {"this_property": ["Drawing of randomly displaced supercells: 2 s on 4 vCPUs (AMD EPYC).", "Our DFT code, r²SCAN+rVV10 single point, 62 runs: from 11 s (72 atoms, 3 k-points) to 2.0 min (96 atoms, 6 k-points) on 16 vCPUs, summing to 45 min.", "Our DFT code, r²SCAN DFPT permittivity and Born charges with their ground state (24 atoms, 45 k-points, 288-point k-mesh for the field's response in a reduced basis): 28 min on 16 vCPUs (Intel Xeon).", "phono3py and FourPhonon, phonon Boltzmann transport with three-phonon scattering and randomly sampled four-phonon processes, after a fit of force constants to given forces (24 atoms, 275 three-phonon q-points): 3.9 min on 16 vCPUs (AMD EPYC).", "Together these used 20 vCPU-hours."]}}